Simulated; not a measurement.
{"formula": "Sr3Al2As4", "space_group": "C2/c", "property": "point defect", "of": {"defect": "interstitial Al"}, "method": {"name": "r²SCAN+rVV10 supercell at one k-point, searched from several starting structures in PBEsol, corrected for its size, and set against HSE06's band edges", "program": "VASP 6.6.1, with our DFT code for the band edges and the permittivity, and pydefect 0.10.1 for the correction", "known_error": "This sort of defect wasn't checked systematically, but donors' levels deeper than 0.1 eV were 0.4 eV from measured ones on average, and anion vacancies' 0.6 eV; formation energies were 0.5 eV off for Schottky and Frenkel pairs, nearly all in halides, and a like calculation of neutral oxygen vacancies was 0.8 eV off."}, "notes": ["Charges from +3 to −3 were calculated, in a supercell of 54 atoms whose images lie 10.4 Å apart. There, at one mean-value k-point, away from Γ, VASP relaxed 19 defect structures with PBEsol, and then, with r²SCAN+rVV10, the best at each charge that the defect held. A relaxation stops, often at its first step in the second functional, once it is predicted to gain under 4 meV more in the first or 8 meV in the second, and that gain is counted. One that runs out of steps may have up to 50 meV left. The size correction (after Kumagai and Oba) uses a static permittivity of 13.6 to 17.4 by axis.", "The remaining notes are on the crystal's structure and ground state.", "The gap in r²SCAN+rVV10 is typically 20 to 30% too narrow, by our tests."], "caution": "Some of these results are doubtful; see the notes after them.", "values": {"host_band_gap_eV": 1.78, "stable_charges": null, "transition_levels": [{"charges": "+3/+2", "above_valence_band_eV": 0.79, "below_conduction_band_eV": 0.99}, {"charges": "+2/+1", "above_valence_band_eV": 0.92, "below_conduction_band_eV": 0.86}, {"charges": "+1/0", "above_valence_band_eV": 1.21, "below_conduction_band_eV": 0.57}, {"charges": "0/-1", "above_valence_band_eV": null, "below_conduction_band_eV": null}, {"charges": "-1/-2", "above_valence_band_eV": null, "below_conduction_band_eV": null}], "formation_energy_with_fermi_level_at_valence_band_top_eV": {"+3": 0.06, "+2": 0.85, "+1": 1.77, "0": 2.98, "-1": null, "-2": 5.76, "-3": 7.68}, "formation_energy_with_fermi_level_in_mid_gap_eV": 2.63, "growth_for_these_energies": {"favours_the_defect": "most", "chemical_potentials_from_elements_at_0_K_eV": {"Al": 0.0}, "in_equilibrium_with": ["elemental Al"]}, "opposite_growth": {"chemical_potentials_from_elements_at_0_K_eV": {"Al": -1.2}, "in_equilibrium_with": ["solid Sr₃As₄ from the Materials Project"], "adds_to_formation_energy_eV": 1.2}, "unpaired_electrons": {"+3": 0, "+2": 1, "+1": 0, "0": 1, "-1": 0, "-2": 1}, "capture_of_a_carrier": {"charge_before": 1, "captures": "hole", "zero_phonon_line_eV": 0.92, "relaxation_energy_eV": 0.35, "mean_phonon_energy_meV": 22, "huang_rhys_factor": 15.7, "classical_barrier_to_nonradiative_capture_eV": 0.23, "emission_peak_if_radiative_eV": 0.57, "emission_width_at_300_K_eV": 0.33}}, "structure": {"cell": {"a": 13.5, "b": 10.442, "c": 6.806, "beta": 90.48}, "sites": [["Sr", "4e", 0, 0.0982, 0.25], ["Sr", "8f", 0.1221, 0.3704, 0.5381], ["Al", "8f", 0.205, 0.1234, 0.9189], ["As", "8f", 0.116, 0.3245, 0.0245], ["As", "8f", 0.159, 0.0822, 0.5741]], "relaxed_in": "r²SCAN+rVV10", "starting_structure": "a calculated one from the Materials Project"}, "ground_state": {"method": "r²SCAN+rVV10", "program": "our DFT code", "energy_above_hull_meV_per_atom": 0, "magnetic_order": "none"}, "notes_on_the_results": {"notes": ["Aligned by the mean electrostatic potential, HSE06's valence-band top lies 0.19 eV below r²SCAN+rVV10's, and its conduction-band bottom 0.12 eV above r²SCAN+rVV10's, whose gap is 1.46 eV with the supercell's settings. Unless it is said below, a deep level stays put while those edges move, so its depth changes by that edge's shift.", "At a charge of +3, it has 4 As at 2.50 to 2.57 Å. At a charge of +2, with one unpaired electron, it has 4 As at 2.55 to 2.66 Å. At a charge of +1, it has 4 As at 2.65 to 2.76 Å, 3 Sr at 3.09 to 3.21 Å and 2 Al at 3.09 to 3.18 Å. At a charge of 0, with one unpaired electron, it has 4 As at 2.64 to 3.11 Å, 1 Al at 2.84 Å and 3 Sr at 3.04 to 3.16 Å. At a charge of −2, with one unpaired electron and 38% of the atoms' spin on one Al and one As, it has 1 As at 2.42 Å and 2 Al at 2.57 to 2.61 Å, and one As atom has moved 1.7 Å away from it.", "At a charge of −1 it or the atoms near it can rearrange, but the best such structure that was found misses being stable by 0.16 eV where it comes nearest: it has 2 Al at 2.61 to 3.44 Å, 3 As at 2.64 to 2.90 Å and 5 Sr at 2.93 to 3.60 Å.", "At a charge of +1 the defect can capture a hole from the valence-band top, which frees 0.92 eV. The atoms then move, by 4.4 amu^½ Å in mass-weighted distance, and give 0.35 eV to phonons, so the emission peaks at 0.57 eV. Of that relaxation, 0.09 eV is the correction for the cell's size, mostly for the ions' polarisation beyond it. The motion and its forces are only those within the cell. By the forces that set off that motion, the phonons' mean energy is 22 meV, and so the Huang–Rhys factor is 16. That makes the band 0.21 eV wide at half its height in the cold, and 0.33 eV at 300 K. The two states' parabolas cross 0.23 eV up, which is the classical barrier to capture without light. Any error in HSE06's gap passes into these energies. Stiff modes rule the phonons' mean energy, so the Huang–Rhys factor is a lower bound. In our tests in GaN, this method's emission peaks were 0.15 to 0.9 eV too low.", "The closed shell at a charge of −1 came out unstable beside a stable open one, from whose structure it wasn't started. So a lower form or spin of it may have been missed, and its energy and levels aren't settled.", "These numbers aren't settled, and are only for information. The charges that came out stable are +3, +2, +1, 0 and −2. With the Fermi level at the valence-band top, the formation energy came out at 4.53 eV at a charge of −1. Counted from the valence-band top, the runs put the level (0/−2) at 1.39 eV.", "The charge +2 is stable by only 0.06 eV, which is within this method's error, so it may not be stable at all. Each charge's spin was chosen at a k-point that splits degenerate levels, and in PBEsol unless another came close there, so a higher one may be the true one. Only its likeliest places were calculated, so a lower one may have been missed. Only the nearest neighbours are listed, so longer bonds may be left out."]}, "run_times": {"this_property": ["Our DFT code, r²SCAN single point (18 atoms, 24 k-points): 7 s on 4 vCPUs (AMD EPYC).", "Our DFT code, r²SCAN single point (18 atoms, 90 k-points): 14 s on 16 vCPUs (AMD EPYC).", "Our DFT code, r²SCAN single point with band energies (18 atoms, 24 k-points, bands at 64 k-points): 16 s on 16 vCPUs (AMD EPYC).", "Our DFT code, r²SCAN single point with band energies, 2 runs (18 atoms): 12 s (24 k-points, bands at 5 k-points) and 27 s (50 k-points, bands at 4 k-points) on 4 vCPUs (AMD EPYC).", "Our DFT code, HSE06 single point with band energies (18 atoms, 36 k-points, bands at 1 k-point): 2.2 min on 32 vCPUs (AMD EPYC).", "Our DFT code, r²SCAN DFPT Γ-point phonons, permittivity and Born charges with their ground state (18 atoms, 30 k-points, further k-points of its own for the field's response): 7.4 min on 16 vCPUs (Intel Xeon).", "pydefect, finite-size charge corrections, 27 runs: 2 to 4 s each on 4 vCPUs, summing to 59 s.", "Its runs, timed or not, include those on the perfect crystal, and any on an element, but not those behind its hull of competing phases."]}}